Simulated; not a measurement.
{"formula": "Ir2PdAl3", "space_group": "P4/mmm", "property": "Mössbauer parameters", "of": {"nucleus": "193Ir"}, "method": {"name": "r²SCAN", "program": "dft", "known_error": "These runs use's own PAW data, which differ from the ground state's."}, "notes": ["Spin–orbit coupling is left out, which can move the gradients at and beside Ir. In our tests it moved some heavy elements' by next to nothing, and Bi's in Bi₂Se₃ by over half."], "structure": {"cell": {"a": 2.926, "c": 9.625}, "sites": [["Ir", "2g", 0, 0, 0.337], ["Pd", "1a", 0, 0, 0], ["Al", "1d", 0.5, 0.5, 0.5], ["Al", "2h", 0.5, 0.5, 0.1744]], "relaxed_in": "r²SCAN", "starting_structure": "a calculated one from the Alexandria database"}, "values": {"sites": {"Ir": {"isomer_shift_mm_per_s": -0.26, "quadrupole_splitting_mm_per_s": 1.55, "Vzz_1e21_V_per_m2": 10.0, "asymmetry": 0, "Vzz_axis": "along c"}}}, "ground_state": {"method": "r²SCAN", "program": "dft", "energy_above_hull_meV_per_atom": 14, "magnetic_order": "none"}, "notes_on_the_results": {"notes": ["The parameters are for atoms at rest. Velocities are for the γ ray of 73 keV. The splitting has the sign of eQVzz, for the ground level's tabulated quadrupole moment Q of +751 mb (Stone, IAEA, INDC(NDS)-0833, 2021).", "By Löwdin's projections in the DFT code, Ir's d orbitals hold 8.20 electrons, and dxy + dx²−y² − (dxz + dyz)/2 − dz² is −0.10, with z along the axis of Vzz. These counts move charge from anions to cations, so they compare only between sites with like neighbours, and to about 0.03 electron. A positive imbalance makes Vzz more positive, but uneven p orbitals, which aren't counted, often outweigh it.", "The isomer shift is against Ir metal, from the density at the nucleus by a straight line that is fitted to the measured shifts of 7 sites. So few sites make the known error itself unsure, and five of them are complex ions, which we calculated in salts of our own choice."]}, "run_times": {"this_property": ["r²SCAN single point with electric field gradients (6 atoms, 4,704 k-points): 23 s on 4 vCPUs (Intel Xeon).", "r²SCAN single point with electric field gradients on a coarser k-mesh as a check (6 atoms, 2,250 k-points): 23 s on 4 vCPUs (Intel Xeon).", "r²SCAN single point (6 atoms, 1,152 k-points): 12 s on 4 vCPUs (AMD EPYC).", "Together these used 3.9 vCPU-minutes."]}}